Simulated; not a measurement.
{"formula": "Mn0.5Zn0.5Pd", "space_group": "P4/mmm", "property": "random alloy", "of": {"alloy": "Mn1-xZnxPd", "x": 0.5}, "method": {"name": "r²SCAN on a special quasirandom cell of 64 atoms, at 0 K and without the entropy of mixing", "program": "The DFT code, and icet 4.0 for the arrangement", "known_error": "We have no test on such alloys, and in our tests on eight alloys of two metals, the mixing energy missed the measured or fitted one by 17 meV per atom on average, and by 48 in Cu–Au."}, "notes": ["The cell's spins were started in the antiferromagnetic order that was found for MnPd. No other start was tried, so a lower state may exist, and a real alloy's spins may be disordered. The mixing energy is taken from each end member's own lowest state, which for PdZn has no moments.", "In our tests on metals, r²SCAN made strong magnets' moments 14% too large on average, and gave moments to many that have no magnetic order, which can also shift a mixing energy.", "The distances are means over each shared site's 12 nearest atoms."], "structure": {"cell": {"a": 2.875, "c": 3.477}, "sites": [[{"Mn": 0.5, "Zn": 0.5}, "1a", 0, 0, 0], ["Pd", "1d", 0.5, 0.5, 0.5]], "relaxed_in": "r²SCAN", "starting_structure": "one between the relaxed MnPd and PdZn, both begun in the structure of MnPd, which is a measured one from the Crystallography Open Database"}, "values": {"mixing_energy_meV_per_atom": 13.3, "interaction_parameter_eV_per_shared_site": 0.106, "formation_energy_eV_per_atom": -0.557, "net_spin_moment_μB_per_atom": 0.0, "mean_sizes_of_spin_moments_in_atomic_spheres_μB": {"Mn": 4.11}, "density_g_per_cm3": 9.63, "volume_Å3_per_atom": 14.36, "volume_above_vegards_law_percent": 0.4, "mean_nearest_neighbour_distances_Å": {"Mn–Mn": 2.85, "Mn–Zn": 2.88, "Mn–Pd": 2.69, "Zn–Zn": 2.89, "Zn–Pd": 2.66}}, "ground_state": {"method": "r²SCAN", "program": "dft", "energy_above_hull_meV_per_atom": 13}, "notes_on_the_results": {"notes": ["The mixing energy takes the end members on the cell's own k-points, and would be 13.3 meV per atom with them on their usual meshes. In our tests on small cells of metals, the k-points left errors of up to 4 meV per atom in the mixing energy.", "The structure is the supercell's average, in MnPd's symmetry, and the atoms lie up to 0.11 Å from its sites. A learned potential took the relaxation's first steps, and DFT finished it.", "The formation energy is relative to antiferromagnetic δ-Mn (lower in r²SCAN than its usual form), hcp Zn and fcc Pd (ferromagnetic in r²SCAN, unlike the real metal; the moments lower that metal by about 10 meV per Pd atom).", "Another structure of this formula, one from the Materials Project in space group I4/mmm, lies 9 meV per atom below the crystal. That structure has a formation energy of −0.566 eV per atom and 14.3 Å³ per atom, and is listed with 4 atoms in its primitive cell. On its own mesh of k-points, that structure's gap is zero in r²SCAN."]}, "run_times": {"this_property": ["r²SCAN single point, 22 runs (spin-polarised): from 4 s (2 atoms, 288 k-points) to 27 s (2 atoms, 2,592 k-points, light settings) on 4 vCPUs, summing to 3.8 min.", "r²SCAN relaxation, 12 runs (spin-polarised): from 5 s (2 atoms, 1,134 k-points, 2 steps) to 43 s (4 atoms, 3,388 k-points, 5 steps) on 4 vCPUs, summing to 4.3 min.", "r²SCAN relaxation (2 atoms, 6,936 k-points, spin-polarised, 6 steps): 8 s on 16 vCPUs (AMD EPYC).", "r²SCAN single point (2 atoms, 2,420 k-points, spin-polarised, light settings): 12 s on 4 vCPUs (Intel Xeon 6975P-C).", "r²SCAN single point with band energies (4 atoms, 3,528 k-points, bands at 328 k-points, spin-polarised): 55 s on 4 vCPUs (Intel Xeon Platinum 8175M).", "The learned potential PET-MAD, first guess at the structure, which DFT may not use (2 atoms): 15 s on 4 vCPUs (AMD EPYC).", "r²SCAN single point, 7 runs: from 6 s (2 atoms, 320 k-points, spin-polarised) to 1.8 min (4 atoms, 1,920 k-points, spin-polarised) on 4 vCPUs (Intel Xeon), summing to 2.7 min.", "r²SCAN single point (64 atoms, 120 k-points, spin-polarised): 6.9 min on 16 vCPUs (AMD EPYC).", "r²SCAN relaxation, 4 runs (2 atoms): from 8 s (1,200 k-points, 3 steps) to 18 s (7,168 k-points, 4 steps) on 4 vCPUs (Intel Xeon), summing to 54 s.", "r²SCAN relaxation (64 atoms, 48 k-points, spin-polarised, 6 steps): 29 min on 16 vCPUs (Intel Xeon).", "r²SCAN single point with band energies (2 atoms, 1,536 k-points, bands at 623 k-points): 8 s on 4 vCPUs (Intel Xeon).", "The learned potential PET-OMat, relaxations of the shaken end members, with the choice of their supercell (64 atoms): 25 s on 4 vCPUs (AMD EPYC).", "icet and the learned potential PET-OMat, search for a special quasirandom structure, and its relaxation to start DFT from (64 atoms): 49 s on 4 vCPUs (AMD EPYC).", "Together these used 10 vCPU-hours.", "Its runs, timed or not, include those on its pure end members."]}}